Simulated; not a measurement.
{"formula": "Ba2Au4ZnGe3", "space_group": "P-4m2", "property": "electric field gradients and quadrupole couplings", "method": {"name": "r²SCAN", "program": "dft", "known_error": "These runs use's own PAW data, which differ from the ground state's."}, "notes": ["The gradients are for atoms at rest. Vzz is the tensor's principal value of largest size. A coupling is the size of eQVzz/h, for the isotope's tabulated quadrupole moment Q (Stone, IAEA, INDC(NDS)-0833, 2021). A site's number counts its element's sites in the structure's order.", "Spin–orbit coupling is left out, which can move the gradients at and beside Au. In our tests it moved some heavy elements' by next to nothing, and Bi's in Bi₂Se₃ by over half."], "caution": "Some of these results are doubtful; see the notes after them.", "values": {"sites": {"Ba": {"Vzz_1e21_V_per_m2": -2.09, "asymmetry": 0.75, "isotope": "137Ba", "quadrupole_coupling_size_MHz": 11.9, "highest_NQR_line_MHz": 6.5}, "Au1": {"Vzz_1e21_V_per_m2": 0.84, "asymmetry": 0.0, "Vzz_axis": "along c", "isotope": "197Au", "quadrupole_coupling_size_MHz": 11.1, "highest_NQR_line_MHz": 5.55}, "Au2": {"Vzz_1e21_V_per_m2": 0.37, "asymmetry": 0.0, "Vzz_axis": "along c", "isotope": "197Au", "quadrupole_coupling_size_MHz": 4.94, "highest_NQR_line_MHz": 2.47}, "Au3": {"Vzz_1e21_V_per_m2": 19.1, "asymmetry": 0.38, "Vzz_axis": "at right angles to c", "isotope": "197Au", "quadrupole_coupling_size_MHz": 252, "highest_NQR_line_MHz": 129}, "Zn": {"Vzz_1e21_V_per_m2": 4.41, "asymmetry": 0.0, "isotope": "67Zn", "quadrupole_coupling_size_MHz": 13.0, "highest_NQR_line_MHz": 3.9}, "Ge1": {"Vzz_1e21_V_per_m2": -4.74, "asymmetry": 0.0, "isotope": "73Ge", "quadrupole_coupling_size_MHz": 22.5, "highest_NQR_line_MHz": 3.75}, "Ge2": {"Vzz_1e21_V_per_m2": 2.81, "asymmetry": 0.8, "isotope": "73Ge", "quadrupole_coupling_size_MHz": 13.3, "highest_NQR_line_MHz": 2.1}}}, "structure": {"cell": {"a": 4.635, "c": 10.523}, "sites": [["Ba", "2g", 0, 0.5, 0.2496], ["Au", "1a", 0, 0, 0], ["Au", "1b", 0.5, 0.5, 0], ["Au", "2g", 0, 0.5, 0.6196], ["Zn", "1c", 0.5, 0.5, 0.5], ["Ge", "1d", 0, 0, 0.5], ["Ge", "2g", 0, 0.5, 0.873]], "relaxed_in": "r²SCAN", "starting_structure": "a calculated one from the Alexandria database"}, "ground_state": {"method": "r²SCAN", "program": "dft", "energy_above_hull_meV_per_atom": 13, "magnetic_order": "none"}, "notes_on_the_results": {"notes": ["At Au1, a coarser mesh of k-points changes the gradient by 24%.", "At Au2, a coarser mesh of k-points changes the gradient by 7%.", "By Löwdin's projections in the DFT code, Au1's d orbitals hold 9.61 electrons, and dxy + dx²−y² − (dxz + dyz)/2 − dz² is +0.01, with z along the axis of Vzz; Au2's d orbitals hold 9.61 electrons, and dxy + dx²−y² − (dxz + dyz)/2 − dz² is +0.01, with z along the axis of Vzz; Au3's d orbitals hold 9.62 electrons, and dxy + dx²−y² − (dxz + dyz)/2 − dz² is −0.03, with z along the axis of Vzz. These counts move charge from anions to cations, so they compare only between sites with like neighbours, and to about 0.03 electron. A positive imbalance makes Vzz more positive, but uneven p orbitals, which aren't counted, often outweigh it.", "The gradient at Au1, Au2 and Au3 is less sure than the known error says. Those of linear gold(I) were 11 to 38% too small, and those of square-planar gold(III) up to 1.9 mm/s off, most of all where the measured one is near zero.", "At Ba, Zn, Ge1 and Ge2, a coarser mesh of k-points may change the gradient by up to a quarter, or by 0.04 × 10²¹ V/m² where it is small."]}, "run_times": {"this_property": ["r²SCAN single point with electric field gradients (10 atoms, 1,800 k-points): 1.7 min on 4 vCPUs (Intel Xeon).", "r²SCAN single point with electric field gradients on a coarser k-mesh as a check (10 atoms, 784 k-points): 37 s on 4 vCPUs (Intel Xeon).", "r²SCAN single point (10 atoms, 384 k-points): 47 s on 4 vCPUs (AMD EPYC).", "Together these used 12 vCPU-minutes."]}}